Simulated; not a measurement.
{"formula": "Re", "space_group": "P6_3/mmc", "property": "relaxed structure and ground state", "method": {"name": "LDA", "program": "dft", "in_general": "The crystal is relaxed with density functional theory in a plane-wave PAW code, using LDA, the local density approximation, with spin. DFT starts from a learned potential's guess (PET-MAD or PET-OMat) where that lies near the starting structure, and from the starting structure too where the guess goes far. A few collinear magnetic orders are tried wherever a moment survives, and the relaxation keeps the starting symmetry unless such an order lowers it. All this is at 0 K, for perfectly ordered crystals, without zero-point energy, spin–orbit coupling, a Hubbard U or long-range dispersion forces."}, "values": {"volume_Å3_per_atom": 14.33, "density_g_per_cm3": 21.57, "formation_energy_eV_per_atom": 0.0, "band_gap_eV": 0.0, "magnetic_order": "none"}, "structure": {"cell": {"a": 2.737, "c": 4.417}, "sites": [["Re", "2c", "1/3", "2/3", 0.25]], "relaxed_in": "LDA", "starting_structure": "a measured one from the Crystallography Open Database", "before_relaxation": {"space_group": "P6_3/mmc", "cell": {"a": 2.761, "c": 4.458}, "sites": [["Re", "2c", "1/3", "2/3", 0.25]]}}, "measured": ["Measured at an unlisted temperature: a = 2.761 Å and c = 4.458 Å (Wyckoff, Crystal Structures, volume 1, 1963; COD 9008512). The relaxed volume is 2.6% smaller."], "notes_on_the_results": {"notes": ["Relaxed Re: space group P6_3/mmc, 2 atoms in the primitive cell, 14.33 Å³ per atom, 21.57 g/cm³", "Neighbours: Re has 12 Re (6 at 2.72 and 6 at 2.74 Å) [anticuboctahedron].", "Formation energy: 0.000 eV per atom, from hcp Re (space group P6_3/mmc).", "Magnetism: no moments. No lower state came from starting with parallel spins.", "Band gap (LDA): none, so it is a metal. The density of states at the Fermi level, averaged over about 0.1 eV, is 0.76 per eV per atom."]}, "run_times": {"this_calculation": ["LDA single point, 3 runs (2 atoms): from 2 s (2,250 k-points, light settings) to 6 s (2,250 k-points, spin-polarised, light settings) on 4 vCPUs, summing to 12 s.", "LDA relaxation, 2 runs (2 atoms, 5 steps): 9 s (3,888 k-points) and 16 s (8,640 k-points) on 4 vCPUs (AMD EPYC).", "LDA single point with band energies (2 atoms, 1,764 k-points, bands at 502 k-points): 5 s on 4 vCPUs (Intel Xeon).", "Together these used 2.8 vCPU-minutes."]}}